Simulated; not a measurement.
{"title": "A matched pair for the selective deposition of Ru: Ru(PhEt)(Et-chd), with EtOH as the inhibitor, on Ru(0001) and on SiO₂", "precursor": "Ru(PhEt)(Et-chd) [(1-ethyl-1,4-cyclohexadiene)(ethylbenzene)ruthenium]", "inhibitor": "EtOH [ethanol]", "co-reactant": "H₂ [hydrogen]", "series": ["Selective deposition: each precursor, after EtOH [ethanol], on two surfaces. The first is bare Ru(0001), and the second is amorphous SiO₂ with 4.1 OH per nm²", "Selective deposition: Ru(PhEt)(Et-chd) [(1-ethyl-1,4-cyclohexadiene)(ethylbenzene)ruthenium], after each inhibitor, on two surfaces. The first is bare Ru(0001), and the second is amorphous SiO₂ with 4.1 OH per nm²"], "method": "Plane-wave PAW DFT, on periodic slabs. Learned potentials quenched any glass and proposed the poses and paths, and r²SCAN+rVV10 refined the lowest, so it gives the structures, bond lengths and charges. The other functionals' energies are single points on those structures, with hybrids only where the slab has a gap. A lower pose or path may exist, and only a few sorts of first reaction were searched. On a layer those were up to three sorts at what is left of the surface, and one attack on the inhibitor.", "known_errors": "Such calculations failed our test of whether they predict a measured selectivity. A kinetic rule, which we fixed beforehand, turned their energies into a call of growth on one surface, on the other, or with no selectivity. It was right for 22 of 50 published cases (44%), where always saying “no selectivity” is right for 25. Of the 25 selective cases it got 6 and had 3 backwards, and it called 9 of the other 25 selective. Where all the functionals agreed it was right for 19 of 38. On 24 further cases it got 11, as does that same guess. This tests the slabs, the energies and that rule together, and says nothing of any one energy's accuracy. The simpler comparisons of rates that are given here weren't tested themselves, and neither they nor the methods' agreement should be read as a forecast of whether or where a film grows. Each surface is one small, ideal patch, which is taken to stay as it is. A rate is that of the most reactive site that was found, however scarce, so a face with few such sites can seem as reactive as one with many. Steps, grain boundaries, dirt, later reactions, the precursor's decomposition in the gas and the growth of nuclei are left out, so a ratio of first steps' rates isn't a film's selectivity. This method's transition states missed our check against measurements: r²SCAN+rVV10 put 18 of 19, mostly of small molecules on silicon and metals, lower against the gas than experiments do, and was off by 0.38 eV on average (76% of their mean size, or 3.7 decades in a rate at 250 °C), and rev-vdW-DF2 by 0.30 eV (59%). A second check judged r²SCAN+rVV10's mean errors by pass marks that we fixed beforehand. Its measurements are mostly of small molecules, and its desorptions mostly of weakly bound ones, near 200 K. The 55 free-energy barriers to desorption from metals were 22% off, mostly too high, which passes, but is no better than guessing one value for all (rev-vdW-DF2 was 30% off, mostly too low, and misses). Without Au and Ag r²SCAN+rVV10's error is 32%, which would miss. The 31 on bare oxides and graphite were 18% off, which passes (rev-vdW-DF2 was 29% off, and misses). The 20 prefactors of desorption were 1.5 decades off, mostly too high, which only just passes, but is no better than guessing one value for all. The 16 free-energy barriers to a first reaction on metals were 26% off, mostly too low, which misses (rev-vdW-DF2 was 26% off, mostly too low, and misses). The 14 free-energy barriers to a layer's decomposition on metals were 51% off, mostly too high, which misses, and is no better than guessing one value for all (rev-vdW-DF2 was 50% off, and misses). The worst was four times too high, in a perfect layer that left its fragments no free site, and 3 more layers gave no value. The 10 chances that a precursor reacts at a collision were 4.2 decades off, too high in 8, which misses, and is no better than guessing one value for all (rev-vdW-DF2 was 4.0 decades off, too high in 8, and misses). About half of those references are our estimates from the dose that saturates a face, whereas the calculation is for its best site. The 12 chances that H₂ or CH₄ reacts at a collision with a metal were 1.6 decades off, too high in 12, which passes (rev-vdW-DF2 was 1.0 decades off, too high in 10, and passes). The 43 full layers' densities were 27% off, which misses. On metals the outcome was right for 42 of 43 molecules that react on heating, and 18 of 27 that leave whole, which misses. Another 5 of its slowest cases hadn't ended. No rate was checked for a precursor of Mo, Ru or Hf, on a native oxide, or for any precursor on a layer. The SiO₂ slab isn't in its lowest form. The values here count from the slab as it was prepared, unless they say otherwise.", "definitions": "Energies are electronic ones, in eV, with no zero-point term. A binding energy, a top and a reaction energy count from the surface and the molecule apart, and are negative where they lie lower. A reaction's top is its highest saddle, or what stands in for one, and its products may lie higher still. Its barrier is that top above the whole molecule's bound state, as it's given. No barrier was searched between that state and the gas or a path's start, so the desorption barrier is taken as the binding's size. A reaction's values are those of the site where its path was followed, and its product may lie lower at another. A table of the fastest reaction's rates takes each method's own fastest at each temperature. But on a layer each reaction's way in from the gas was followed too, and gives the top where it's the harder step. A layer's loss counts from the intact layer, with any co-reactant apart. It's that of one of the better-held molecules, so a weaker one may go sooner, and the last ones later. A method that has no value for it is given r²SCAN+rVV10's in the fates. Those and the uptakes are a freshly dosed layer's, before any co-reactant. A star marks what is bound to the surface, and ·H a molecule or ligand that has taken up a hydrogen.", "rates": {"about": "Rates are by transition-state theory, from each named method's energies on r²SCAN+rVV10's structures, with a value for each temperature. The spread is the range of the methods' logarithms. rev-vdW-DF2 and optB88-vdW are close kin, so their agreement shows little. Gases are ideal, with their translation, rigid rotation, symmetry number and spin. Calculated vibrations are r²SCAN+rVV10's harmonic ones, of the whole molecule and of the surface's light atoms that it engages. A small imaginary one counts as real, and any under 50 cm⁻¹ is raised to that. Estimated vibrations come from a rule of ours, which turns a gas's rigid motions into soft vibrations and is fitted to calculated ones, so their prefactors are only typical ones. On 919 calculated states, most of them outside that fit, it misses the free energy's thermal part by 12% on average (about 13-fold in a rate at 280 °C), and by far more with bulky ligands, so it's shifted to match a like calculated state where there is one. For a bulky precursor that is bonded or reacting on an insulator's layer, that shift instead comes from fits of ours to how tightly its structure is held, made on about 4,000 calculated states. With each face left out in turn, they miss those states' thermal part by 5% on average (about threefold in a rate at 250 °C). They're less sure in the most crowded states, and at a top that is no saddle. On a conductor's layer the same fits are used, and are less sure, since they were made on insulators. They're corrected there by half of their mean miss on the clean face, for that precursor or else for others. Every site is taken to cover 0.2 nm², to match the calculated one, to ignore its neighbours and to trap each molecule that strikes it while it's empty. Desorption follows from that by detailed balance. “At once” marks a constant over kT/h, about 10¹³ s⁻¹, where this theory fails and no spread is given. A reaction's rate is how fast an unreacted site is converted for good, if that were its only reaction. A product can fall back until its by-product leaves, or until a further step uses it up, which is assumed to take a second. Only the time that a site spends unreacted is counted, so a rate can exceed that step's. A layer's group that leaves as a molecule counts as lost only once it's in the gas. An H atom that splits off an arriving molecule on a metal is assumed not to return. The rate includes the wait for a molecule, so it can't exceed the collisions, and methods that all reach that limit may still differ on the barrier. Tunnelling, other conformers and a weakly bound molecule's free gliding are left out, so the spread isn't the whole error. These are single steps on an ideal face, and not rates of growth.", "celsius": [150, 250, 350], "pressures_Pa": {"precursor": 10, "inhibitor": 100, "co-reactant": 100}}, "surfaces": {"Ru(0001)": {"is": "bare Ru(0001)", "work_function_eV": {"r²SCAN+rVV10": 5.15}}, "SiO₂": {"is": "amorphous SiO₂ with 4.1 OH per nm²", "note": "This is one patch of 1.5 nm² of one glass, whose sites differ from each other and from other patches'. It has strained small rings, and hollows about 5 Å deep.", "its_form_here": "These are the values of another form of the surface, 0.02 eV below the prepared one in r²SCAN+rVV10, to which it relaxed once a molecule was taken off.", "slab's_band_edges_from_the_vacuum_eV": {"r²SCAN+rVV10": {"highest_filled": -7.92, "lowest_empty": -1.73}, "HSE06-D3(BJ)": {"highest_filled": -8.86, "lowest_empty": -1.54}}}}, "precursor_on_the_clean_surfaces": {"Ru(0001)": {"cell": "1.01 nm², 64 atoms before the gas, 3×3 k-points and 510 eV", "doubts": ["Some of these results are doubtful; see the notes after them."], "whole_molecule": {"shortest_distances_Å": {"its Ru to the face's Ru": 2.38, "its C to the face's Ru": 2.14}, "its_most_stretched_bond": "Ru–C, by 91%", "bader_charge_of_the_bound_molecule_e": -0.54, "binding_energy_eV": {"r²SCAN+rVV10": -3.4, "rev-vdW-DF2": -2.82, "optB88-vdW": -2.79, "spread": "0.61 eV (18%)"}, "vibrations": "calculated", "desorption": {"log10_prefactor_per_second_at_250_C": 18.6, "log10_rate_constant_per_second": {"r²SCAN+rVV10": [-23.3, -15.2, -9.8], "rev-vdW-DF2": [-16.3, -9.6, -5.1], "optB88-vdW": [-16.0, -9.3, -4.9], "spread": [7.3, 5.9, 4.9]}}}, "fastest_reaction_by_r²SCAN+rVV10_at_250_C": {"equation": "Ru(PhEt)(Et-chd) → Ru(PhEt)* + Et-chd*", "doubts": ["Some of these results are doubtful; see the notes after them."], "sort": "scission of its Ru–Et-chd bond", "lengths_at_its_top_Å": {"Ru–C, parting": 2.86}, "bader_charge_of_the_gas's_atoms_at_its_end_e": -0.43, "reaction_energy_eV": {"r²SCAN+rVV10": -4.92, "rev-vdW-DF2": -4.2, "optB88-vdW": -4.24, "spread": "0.72 eV (15%)"}, "vibrations": "calculated", "log10_prefactor_per_second_at_250_C": 14.5, "notes_on_the_results": {"doubts": ["Its saddle is that of one stage of the reaction, and wasn't joined to the reactants and the product, so a higher one may lie on the way.", "On its path the molecule comes near its periodic image, so the values include that contact."]}}, "notes_on_the_results": {"doubts": ["The bound molecule comes within 2.3 Å of its periodic image, so its energy includes that contact.", "The bound molecule has a bond far longer than in the gas (Ru–C, by 91%), so it's only loosely called whole. Its binding, and the barriers that count from it, are those of a molecule that has already opened or partly come apart."]}}}, "inhibitor_on_the_clean_surfaces": {"Ru(0001)": {"cell": "1.01 nm², 64 atoms before the gas, 3×3 k-points and 540 eV", "whole_molecule": {"shortest_distances_Å": {"its O to the face's Ru": 2.25}, "bader_charge_of_the_bound_molecule_e": 0.02, "binding_energy_eV": {"r²SCAN+rVV10": -1.01, "rev-vdW-DF2": -0.82, "optB88-vdW": -0.85, "spread": "0.19 eV (19%)"}, "vibrations": "calculated", "desorption": {"log10_prefactor_per_second_at_250_C": 16.4, "log10_rate_constant_per_second": {"r²SCAN+rVV10": [5.4, 7.5, 8.9], "rev-vdW-DF2": [7.6, 9.3, 10.5], "optB88-vdW": [7.2, 9.0, 10.2], "spread": [2.2, 1.8, 1.6]}}}, "fastest_reaction_by_r²SCAN+rVV10_at_250_C": {"equation": "EtOH → C₂H₅O* + H*, by C–H scission", "doubts": ["Some of these results are doubtful; see the notes after them."], "sort": "scission of one of its C–H bonds", "lengths_at_its_top_Å": {"C–H, parting": 1.52}, "bader_charge_of_the_gas's_atoms_at_its_end_e": -0.55, "vibrations": "calculated", "log10_prefactor_per_second_at_250_C": 12.0, "notes_on_the_results": {"doubts": ["By r²SCAN+rVV10 at 250 °C its H could return within a second, so its rate holds only if that H is carried off."]}}, "other_reactions": [{"equation": "EtOH → OEt* + H*, by O–H scission"}]}, "SiO₂": {"cell": "1.45 nm², 101 atoms before the gas, 1×1 k-points and 540 eV", "whole_molecule": {"shortest_distances_Å": {"its O to the face's H": 1.59, "its H to the face's O": 1.91}, "bader_charge_of_the_bound_molecule_e": 0.04, "binding_energy_eV": {"r²SCAN+rVV10": -1.0, "rev-vdW-DF2": -0.98, "optB88-vdW": -1.11, "HSE06-D3(BJ)": -1.01, "ωB97M-V": -0.96, "spread": "0.15 eV (15%)"}, "vibrations": "calculated", "desorption": {"log10_prefactor_per_second_at_250_C": 17.0, "log10_rate_constant_per_second": {"r²SCAN+rVV10": [6.3, 8.3, 9.7], "rev-vdW-DF2": [6.5, 8.5, 9.9], "optB88-vdW": [5.0, 7.3, 8.8], "HSE06-D3(BJ)": [6.1, 8.2, 9.6], "ωB97M-V": [6.7, 8.7, 10.0], "spread": [1.7, 1.4, 1.2]}}}, "fastest_reaction_by_r²SCAN+rVV10_at_250_C": {"equation": "OH* + EtOH → OEt* + H₂O", "doubts": ["Some of these results are doubtful; see the notes after them."], "sort": "condensation of its O–H with the face's O–H group", "lengths_at_its_top_Å": {"O–H, parting": 1.16, "Si–O, forming": 1.79, "H–O, forming": 1.18}, "reaction_energy_with_the_by_product_in_the_gas_eV": {"r²SCAN+rVV10": -0.16, "rev-vdW-DF2": -0.16, "optB88-vdW": -0.21, "HSE06-D3(BJ)": -0.16, "ωB97M-V": -0.19, "spread": "0.05 eV (31%)"}, "desorption_barrier_of_the_by_product_eV": "The products lie under 0.1 eV higher apart than where the path ended, which may be a strained state.", "vibrations": "calculated", "log10_prefactor_per_second_at_250_C": 11.5, "notes_on_the_results": {"doubts": ["A stretch of its way has no located saddle, and a higher one may lie there.", "One of its bonds parts where no saddle was located, so its saddle is that of another stage."]}}, "other_reactions": [{"equation": "EtOH → OEt* + H*, by O–H scission, opening one of the face's Si–O bonds", "notes_on_the_results": {"doubts": ["At 250 °C its product mostly falls back.", "A path with a saddle 0.37 eV lower was passed over, for its poorer product or its other stages."]}}]}}, "inhibitor_layers": {"Ru(0001)": {"form": "a layer of C₂H₅O from EtOH, held by O–Ru bonds (EtOH → C₂H₅O* + ½ H₂)", "molecules_in_the_cell": 9, "molecules_per_nm2": 5.7, "height_Å": 4.6, "bonds_to_the_face": {"O–Ru": {"for_each_molecule": 2.6, "mean_Å": 2.17}}, "share_of_the_face_hidden_from_above": 0.93, "widest_opening_from_above_Å": 1.1, "widest_opening_with_one_missing_Å": 1.6, "energy_of_adding_the_first_eV": {"r²SCAN+rVV10": -1.15, "rev-vdW-DF2": -1.01, "optB88-vdW": -1.08, "spread": "0.14 eV (12%)"}, "loss_by_heat": {"equation": "C₂H₅O* → C₂H₄O + H*", "doubts": ["Some of these results are doubtful; see the notes after them."], "note": "In r²SCAN+rVV10 its top is crossed far faster than this, and the rate is set by the escape of what leaves.", "reaction_energy_with_the_by_product_adsorbed_eV": {"r²SCAN+rVV10": -0.02, "rev-vdW-DF2": -0.02, "optB88-vdW": 0.07, "spread": "0.09 eV"}, "reaction_energy_with_the_by_product_in_the_gas_eV": {"r²SCAN+rVV10": 1.34, "rev-vdW-DF2": 1.13, "optB88-vdW": 1.29, "spread": "0.21 eV (16%)"}, "vibrations": "calculated", "log10_rate_per_molecule_per_second": {"r²SCAN+rVV10": [3.2, 6.1, 8.0], "rev-vdW-DF2": [5.7, 8.0, 9.2], "optB88-vdW": [4.8, 7.2, 8.6], "spread": [2.5, 1.9, 1.2]}, "notes_on_the_results": {"doubts": ["The layer is crowded, in that its weakest molecule gains 0.6 eV less than a lone one in r²SCAN+rVV10. Any one molecule's loss can relieve that, so a fast loss may only thin the layer."]}}}, "SiO₂": {"form": "a layer of C₂H₅O from EtOH, held by O–Si bonds, in place of some of the face's OH (EtOH + OH* → C₂H₅O* + H₂O)", "molecules_in_the_cell": 5, "molecules_per_nm2": 3.4, "height_Å": 2.1, "bonds_to_the_face": {"O–Si": {"for_each_molecule": 1.0, "mean_Å": 1.61}}, "hydrogen_bonds": {"the face's O–H to its O": {"for_each_molecule": 0.2, "mean_Å": 2.04}}, "share_of_the_face_hidden_from_above": 0.62, "widest_opening_from_above_Å": 4.2, "widest_opening_with_one_missing_Å": 4.8, "face's_protons_left_in_the_cell": {"O–H": 1}, "energy_of_adding_the_first_eV": {"r²SCAN+rVV10": -0.2, "rev-vdW-DF2": -0.21, "optB88-vdW": -0.29, "HSE06-D3(BJ)": -0.23, "ωB97M-V": -0.24, "spread": "0.09 eV (45%)"}, "loss_by_heat": {"equation": "C₂H₅O* + H* → EtOH", "doubts": ["Some of these results are doubtful; see the notes after them."], "reaction_energy_with_the_by_product_in_the_gas_eV": {"r²SCAN+rVV10": 2.22, "rev-vdW-DF2": 2.04, "optB88-vdW": 2.22, "HSE06-D3(BJ)": 2.13, "ωB97M-V": 2.23, "spread": "0.19 eV (9%)"}, "vibrations": "calculated", "log10_rate_per_molecule_per_second": {"r²SCAN+rVV10": [-8.2, -3.4, -0.4], "rev-vdW-DF2": [-6.0, -1.8, 0.8], "optB88-vdW": [-8.2, -3.4, -0.2], "HSE06-D3(BJ)": [-7.1, -2.7, 0.0], "ωB97M-V": [-8.3, -3.6, -0.7], "spread": [2.3, 1.8, 1.5]}, "notes_on_the_results": {"doubts": ["Another proposed path, which might be lower, came to nothing in DFT.", "The step C₂H₅O* + H* → EtOH uses up a cell's 1 remaining acidic H, so by itself it can take at most 1 of its 5 molecules, and only thins the layer."]}}, "loss_by_H₂": {"equation": "C₂H₅O* + H₂ → EtOH + H*", "doubts": ["Some of these results are doubtful; see the notes after them."], "reaction_energy_with_the_by_product_in_the_gas_eV": {"r²SCAN+rVV10": 1.33, "rev-vdW-DF2": 1.22, "optB88-vdW": 1.37, "HSE06-D3(BJ)": 1.21, "ωB97M-V": 1.31, "spread": "0.16 eV (12%)"}, "vibrations": "calculated", "log10_rate_per_molecule_per_second": {"r²SCAN+rVV10": [-22.4, -17.4, -14.0], "rev-vdW-DF2": [-21.8, -16.9, -13.6], "optB88-vdW": [-22.5, -17.4, -14.0], "HSE06-D3(BJ)": [-22.2, -17.2, -13.8], "ωB97M-V": [-23.6, -18.4, -14.8], "spread": [1.8, 1.5, 1.2]}, "notes_on_the_results": {"doubts": ["One of its bonds parts where no saddle was located, so its saddle is that of another stage."]}}, "notes_on_the_results": {"doubts": ["By r²SCAN+rVV10 this form wouldn't be taken up in 100 s at 100 Pa and then stay for a second, between 100 and 300 °C, so the layer may not form."]}}}, "precursor_on_a_full_layer": {"Ru(0001)": {"note": "These take the layer as given, though r²SCAN+rVV10 doesn't show it to stay at 150 or 250 or 350 °C.", "cell": "1.57 nm², with 172 atoms in the slab and its layer, 2×2 k-points and a cutoff of 540 eV", "whole_molecule": {"shortest_distances_Å": {"its H to an inhibitor's H": 2.12}, "height_of_its_Ru_above_the_undisturbed_layer's_highest_heavy_atom_Å": 3.2, "bader_charge_of_the_bound_molecule_e": 0.01, "binding_energy_eV": {"r²SCAN+rVV10": -0.76, "rev-vdW-DF2": -0.67, "optB88-vdW": -0.98, "spread": "0.31 eV (41%)"}, "vibrations": "estimated", "desorption": {"log10_prefactor_per_second_at_250_C": 19.1, "log10_rate_constant_per_second": {"r²SCAN+rVV10": [11.4, 12.9, "at once"], "rev-vdW-DF2": [12.5, "at once", "at once"], "optB88-vdW": [8.8, 10.8, 12.1], "spread": [3.7, null, null]}}}}, "SiO₂": "It wasn't calculated, since this layer isn't shown to stay at any of these temperatures, by any of the methods."}, "precursor_on_a_layer_with_one_molecule_missing": {"Ru(0001)": {"note": "These take the layer as given, though r²SCAN+rVV10 doesn't show it to stay at 150 or 250 or 350 °C.", "cell": "1.57 nm², with 164 atoms in the slab and its layer, 2×2 k-points and a cutoff of 540 eV", "doubts": ["Some of these results are doubtful; see the notes after them."], "whole_molecule": {"shortest_distances_Å": {"its H to an inhibitor's H": 2.09}, "height_of_its_Ru_above_the_undisturbed_layer's_highest_heavy_atom_Å": 3.4, "bader_charge_of_the_bound_molecule_e": 0.0, "binding_energy_eV": {"r²SCAN+rVV10": -0.66, "rev-vdW-DF2": -0.55, "optB88-vdW": -0.87, "spread": "0.32 eV (48%)"}, "vibrations": "estimated", "desorption": {"log10_rate_constant_per_second": {"r²SCAN+rVV10": [12.6, "at once", "at once"], "rev-vdW-DF2": ["at once", "at once", "at once"], "optB88-vdW": [10.1, 11.8, 13.0]}}}, "notes_on_the_results": {"doubts": ["The search moved inhibitors by up to 1.5 Å across the face, and the energies include that. No barrier to those moves was calculated, so the layer may block more than this shows."]}}, "SiO₂": "It wasn't calculated, since this layer isn't shown to stay at any of these temperatures, by any of the methods."}, "comparison": {"about": "These are calculated steps on ideal slabs, and no forecast of whether or where a film grows, even where the methods agree. A rule that we built on such steps called 22 of 50 published cases of selective deposition rightly (44%), where always saying “no selectivity” gets 25. What follows comes from the same states as the rates above. The precursor's uptake is how often an empty site gains it for at least a second. Where the bound molecule stays that long, every collision is assumed to count, less any that a calculated saddle before that state turns back. Otherwise it's the collisions times the chance of its likeliest reaction that leaves its central atom there. It has a range where a product can fall back or carry that atom off, or where the whole molecule, if it ignored its neighbours, would fill most sites but leaves within a second, as the further step that uses that state up takes a second or no time. Where r²SCAN+rVV10 has a by-product leave within that second, its calculated exit is the further step, and gives no range. By our own criterion the inhibitor stays where a lone molecule takes the layer's form within 100 s at 100 Pa, and then can't return to the gas within a second. A form that loses an H to a metal, or an acidic one to a bare metallic nitride's N or a metal's adsorbed O (whose hop to the metal is assumed), stays instead unless it's over 0.2 eV uphill in free energy, with that H adsorbed or gone as H₂ at 0.1 Pa, and always where we lack the H's energy. The layer is then taken to be complete, unless heat removes one of its molecules, or takes one over the top of a scission on a metal (other than a β hydrogen's), within a second, which may only thin it, and the precursor then has no rate. Nor has it where a form that wouldn't last crosses such a top, or loses one of two fragments other than H, sooner than it returns to the gas. Otherwise, where no form stays the surface is taken to be clean, though a few molecules may still break there, and where only another form does, whose layer wasn't calculated, the precursor has no rate. A layer is full by our own cut-off on what a further molecule gains, and a missing molecule's site is as it was before the inhibitor came. Further bonds, cross-links and reactions of a molecule's leftover ligands are left out, and only a few sorts of loss were searched. A form that has given off a by-product is assumed not to return, though on a hydroxylated oxide it might, by taking a neighbouring OH's proton.", "the_inhibitor's_fate": {"Ru(0001)": {"r²SCAN+rVV10": ["thins or decomposes", "thins or decomposes", "thins or decomposes"], "rev-vdW-DF2": ["thins or decomposes", "thins or decomposes", "thins or decomposes"], "optB88-vdW": ["thins or decomposes", "thins or decomposes", "thins or decomposes"]}, "SiO₂": {"r²SCAN+rVV10": ["reacts too slowly to stay", "reacts too slowly to stay", "reacts too slowly to stay"], "rev-vdW-DF2": ["reacts too slowly to stay", "reacts too slowly to stay", "reacts too slowly to stay"], "optB88-vdW": ["reacts too slowly to stay", "reacts too slowly to stay", "reacts too slowly to stay"], "HSE06-D3(BJ)": ["reacts too slowly to stay", "reacts too slowly to stay", "reacts too slowly to stay"], "ωB97M-V": ["reacts too slowly to stay", "reacts too slowly to stay", "reacts too slowly to stay"]}}, "log10_of_the_precursor's_uptake_on_Ru(0001)_over_that_on_SiO₂": {"without the inhibitor": {"r²SCAN+rVV10": ["0.0 to 4.4", "0.2 to 7.4", "0.9 to 8.5"], "rev-vdW-DF2": ["0.5 to 6.6", "1.4 to 9.2", "2.1 to 9.3"], "optB88-vdW": [0.9, "0.0 to 4.6", "0.0 to 5.8"], "spread": [5.7, 4.6, 3.5]}}, "at_250_C": {"the inhibitor": "By r²SCAN+rVV10, on Ru(0001) the inhibitor thins or decomposes, and on SiO₂ it reacts too slowly to stay. On Ru(0001) the layer's form lasts only if the H that it loses is carried off. On Ru(0001) heat removes a better-held molecule of the layer in about 10^-6 s (C₂H₅O* → C₂H₄O + H*, +1.3 eV). What that leaves can differ from the calculated gap. On SiO₂ the inhibitor would react in about 10^2.5 s, so a longer dose or a slightly lower barrier would leave some of it.", "without the inhibitor": "By r²SCAN+rVV10, on Ru(0001) the precursor binds by 3.4 eV and stays, and is assumed to be taken up at every collision, which is an upper limit, as any barrier on its way in is left out. On Ru(0001) its bound state already has a bond far longer than in the gas, and so is partly reacted. On SiO₂ the precursor is taken up by reacting (O–H* + Ru(PhEt)(Et-chd) → O–Ru(PhEt)(Et-chd·H)*), at very roughly 10^-3 s⁻¹, or at very roughly 10^4 s⁻¹ if that product, which can fall back, is used up at once. On SiO₂ the top is approximate, so the rate is rough. On SiO₂ part of that reaction's way has no calculated top, so the rate may be too high. On SiO₂ that reaction may have an easier way than the one that is given, so the rate may be too low. Its calculated uptake is left undecided between the two by r²SCAN+rVV10 and optB88-vdW, but at least tenfold faster on Ru(0001) by rev-vdW-DF2."}}, "run_times": {"about": "Measured hours of all the calculations that this pair draws on, most of which other records share. A card is a GPU.", "programs": ["dft", "dft", "PET-MAD-S 1.6.0", "simple-dftd3 1.7"], "r²SCAN+rVV10": {"core_hours": 2280.27, "card_hours": 0.9}, "rev-vdW-DF2": {"core_hours": 224.82}, "optB88-vdW": {"core_hours": 229.46}, "HSE06-D3(BJ)": {"core_hours": 0.32, "card_hours": 0.24}, "ωB97M-V": {"core_hours": 0.88, "card_hours": 0.57}, "searches, and other runs": {"core_hours": 955.95, "card_hours": 0.32}}}